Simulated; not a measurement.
{"material": "amorphous SiO₂/largely crystalline HfO₂ with an oxide layer of 50% La and 50% Pr", "family": "dipole layers between amorphous silica and largely crystalline hafnia", "design": {"dopant": "Pr", "codopant": "La", "share": 50}, "added_cations_1e14_per_cm2": {"La": 3.63, "Pr": 3.63}, "method": "Learned potentials made this structure. NEP89 quenched the two films, and PET-MAD relaxed them, and then, with every mass set to 25 u, melted the middle of the stack at 5000 K, held it at 3200 K for 4.5 ps, cooled it to 1400 K in 9 ps and then to 100 K, and relaxed it. r²SCAN in our DFT code at 500 eV (PAW, Γ point, dipole correction) then relaxed it for up to 12 steps, towards 0.12 eV/Å. Atoms tagged 0 stayed where the potentials put them, and those tagged 2 moved as one body. The undoped stacks' and crystalline oxides' values were calculated beforehand in our DFT code, with the same PAW files. A threshold shift is the vacuum step of a blank, which is the same stack with a layer of HfO₂, less this stack's. The learned potential is poor for open 4f shells, so it melted La in place of Pr, and only the DFT relaxation tells the two apart. There Pr is trivalent, with its 4f electrons held in the core, so their levels are left out of the gap.", "check_against_measurements": "This method missed its check: for six elements, differences between mean shifts were 0.32 V off, where 0.25 was allowed and predicting no change gives 0.44. That supports a large change's direction, and not its size. The other quantities are unchecked. No measured shift was compared for Pr.", "limits": "There is no silicon channel, gate metal or fixed charge, and the layer was put at the interface by hand. The potentials have no explicit long-range electrostatics. PET-MAD's energies favour large dipoles more than r²SCAN's do, so it probably exaggerates differences between layers. The slab's free faces can set its gap. The melt's height is fixed by an assumed volume for each oxide, which the added thickness mostly repeats.", "note": "This is one small glass. Its step scatters from glass to glass by 0.6 to 1.2 V, depending on the layer, so only the mean of many is a prediction. A state's shares are as our DFT code divides it among the atoms, and another division would give other shares.", "caution": "Some of these results are doubtful; see the notes after them.", "zero_of_the_shifts": "The blank only adds HfO₂ to HfO₂, which should shift nothing, yet its vacuum step lies 0.26 ± 0.05 V from that of the stack with no layer, for an unknown cause. So the zero of these shifts is unsure by about that much, and those from the blank were mostly more negative than the measured ones.", "threshold_shift_of_all_cells_V": {"mean": -0.665, "standard_error": 0.074, "cells": 126, "mean_from_the_stack_with_no_layer": -0.4}, "r2SCAN": {"vacuum_step_hafnia_less_silica_eV": -0.635, "slab_gap_eV": 4.189, "highest_filled_state_shares": {"O": 0.95, "Si": 0.04, "Hf": 0.0, "La": 0.0, "Pr": 0.01}, "lowest_empty_state_shares": {"O": 0.42, "Si": 0.0, "Hf": 0.53, "La": 0.03, "Pr": 0.01}, "threshold_shift_V": -0.594, "largest_force_left_eV_per_angstrom": 0.109, "dopants": {"La": {"effective_coordination_number": 5.58, "oxygen_bond_angstrom": 2.454, "share_of_its_oxygens_on_Si": 0.24, "share_of_its_oxygens_on_Hf": 0.86}, "Pr": {"effective_coordination_number": 4.98, "oxygen_bond_angstrom": 2.38, "share_of_its_oxygens_on_Si": 0.5, "share_of_its_oxygens_on_Hf": 0.5}}, "Si_O_Si_bridges": 41, "oxygens_on_one_Si": 14, "O_O_bonds": 0}, "structure_from_the_learned_potentials": {"cell_angstrom": [10.5, 10.5, 29.0], "elements": "O Si O O Si Si O O O O O Si O Si O Si O O Si O O O O Si Si O Si O Si O Si O O O Si Si O O Si O O O Si O Si O Si Si Si O O O Si Si O O O Si O O O O O O O Si O O O O O O O O O Hf Hf O O O O O O O O Hf O O O O O O O Hf O O O O O O Hf Hf O O O O Hf O Hf Hf O O O Hf Hf O O O O Hf O O O Hf O Hf O O O Hf Hf Hf O Hf O Hf O Hf Hf Hf Hf O O Hf O La O O O O O O O La O La La Pr O Pr O Pr O Pr", "tags": "10000011001001100010110110111100101010111001000100110000111000100000101021221112222212211222121221111221111112211112122111212222222222111122111111111111111111111111", "positions_angstrom": [[8.552, 9.635, 9.501], [5.124, 1.172, 6.038], [5.323, 3.706, 8.376], [8.865, 1.651, 5.741], [7.66, 2.62, 6.26], [10.136, 1.412, 6.711], [10.256, 10.016, 11.664], [4.278, 0.282, 10.025], [8.237, 4.099, 6.007], [4.528, 6.225, 8.382], [8.402, 4.8, 16.088], [8.641, 9.618, 7.868], [7.549, 8.554, 5.016], [5.861, 0.969, 13.98], [5.282, 0.89, 12.454], [0.167, 6.698, 8.402], [8.772, 8.165, 7.166], [3.753, 8.69, 8.843], [3.058, 10.077, 9.254], [9.89, 0.076, 7.589], [9.068, 4.032, 9.646], [6.999, 2.056, 14.29], [0.75, 8.021, 7.606], [9.6, 6.492, 11.361], [6.162, 8.554, 15.145], [2.434, 0.303, 7.902], [9.042, 0.145, 10.729], [8.046, 6.012, 11.366], [2.464, 3.523, 10.831], [3.277, 4.489, 9.781], [5.025, 7.752, 8.426], [9.002, 6.321, 5.197], [6.067, 2.038, 10.155], [10.246, 2.674, 7.74], [1.367, 9.951, 11.91], [6.013, 2.256, 8.573], [9.673, 7.441, 12.656], [3.163, 4.462, 6.978], [10.12, 2.866, 9.4], [2.114, 4.065, 12.348], [8.039, 0.558, 11.896], [3.552, 1.296, 5.658], [1.809, 5.321, 6.676], [6.412, 9.977, 14.39], [9.44, 5.14, 6.226], [1.423, 5.681, 8.229], [2.34, 0.419, 6.292], [0.63, 4.461, 12.96], [8.935, 7.883, 5.557], [7.305, 10.165, 7.143], [1.919, 9.876, 10.37], [0.617, 5.577, 14.178], [4.047, 4.688, 8.37], [1.264, 8.144, 6.057], [5.156, 1.198, 7.676], [0.493, 4.634, 5.956], [6.313, 7.604, 9.367], [4.81, 1.402, 11.027], [3.599, 2.434, 11.178], [9.471, 5.82, 7.703], [0.996, 1.225, 5.886], [10.416, 8.448, 5.153], [0.063, 5.241, 11.651], [2.024, 6.709, 5.81], [6.22, 2.295, 5.548], [6.49, 9.203, 6.095], [7.465, 2.416, 7.864], [5.609, 8.139, 6.95], [10.058, 7.042, 9.858], [2.268, 9.375, 5.769], [1.137, 3.051, 10.04], [5.518, 10.246, 5.36], [4.389, 5.048, 23.934], [0.428, 1.446, 20.258], [6.873, 10.297, 22.166], [8.348, 3.298, 23.553], [9.501, 6.614, 19.801], [5.527, 8.685, 20.323], [5.099, 6.999, 18.145], [1.624, 3.294, 22.167], [4.391, 8.546, 23.93], [6.87, 3.298, 22.171], [9.596, 3.306, 21.966], [4.392, 1.547, 23.931], [5.09, 5.37, 15.963], [5.758, 5.048, 22.461], [4.349, 10.299, 21.974], [3.132, 4.809, 19.685], [9.476, 7.384, 15.518], [1.624, 6.794, 22.17], [1.949, 1.542, 23.981], [9.643, 1.549, 23.919], [0.141, 9.632, 15.072], [0.51, 5.045, 22.452], [2.066, 7.705, 15.533], [7.203, 8.548, 23.982], [1.948, 5.042, 23.982], [0.46, 3.095, 18.113], [2.936, 8.466, 20.247], [5.591, 5.084, 20.282], [0.53, 7.726, 14.194], [0.513, 8.543, 22.45], [4.345, 6.8, 21.975], [6.62, 7.33, 14.237], [7.68, 7.084, 19.222], [2.598, 6.952, 18.206], [4.473, 3.338, 19.826], [5.46, 1.501, 20.364], [9.308, 9.181, 16.596], [0.514, 1.544, 22.45], [7.204, 1.546, 23.981], [8.502, 1.769, 19.408], [10.381, 7.297, 18.109], [1.545, 8.519, 18.814], [9.497, 0.01, 19.864], [1.949, 8.545, 23.981], [4.608, 8.441, 15.624], [6.872, 6.797, 22.171], [1.626, 10.295, 22.164], [1.58, 1.366, 18.158], [10.178, 3.272, 13.471], [2.474, 5.001, 16.282], [9.642, 5.05, 23.927], [9.873, 3.327, 19.762], [9.644, 8.546, 23.922], [8.349, 6.796, 23.554], [4.344, 3.303, 21.976], [9.596, 6.798, 21.965], [7.202, 5.047, 23.984], [3.094, 3.293, 23.56], [8.35, 10.296, 23.551], [5.761, 1.547, 22.459], [9.599, 10.298, 21.965], [3.096, 10.293, 23.557], [0.044, 8.584, 20.311], [6.46, 8.519, 18.549], [8.17, 9.704, 18.592], [3.962, 6.58, 19.864], [3.096, 6.793, 23.56], [5.762, 8.548, 22.459], [4.172, 10.382, 19.812], [0.288, 5.094, 20.381], [2.713, 10.057, 18.264], [3.625, 6.717, 16.439], [0.171, 10.184, 18.124], [0.179, 5.234, 16.695], [1.741, 8.629, 12.808], [1.815, 0.631, 12.912], [3.117, 1.797, 19.37], [8.594, 0.451, 16.128], [2.208, 1.631, 16.349], [4.553, 1.244, 14.919], [9.639, 1.454, 9.998], [2.678, 10.212, 14.898], [8.823, 4.791, 18.893], [7.042, 1.32, 17.59], [3.934, 3.342, 15.909], [9.195, 1.166, 13.78], [7.147, 8.549, 16.513], [7.381, 5.552, 9.309], [5.438, 10.281, 18.231], [6.782, 5.228, 17.701], [5.407, 3.215, 17.958], [8.101, 5.772, 14.053]]}, "structure_after_r2SCAN": {"cell_angstrom": [10.5, 10.5, 29.0], "elements": "O Si O O Si Si O O O O O Si O Si O Si O O Si O O O O Si Si O Si O Si O Si O O O Si Si O O Si O O O Si O Si O Si Si Si O O O Si Si O O O Si O O O O O O O Si O O O O O O O O O Hf Hf O O O O O O O O Hf O O O O O O O Hf O O O O O O Hf Hf O O O O Hf O Hf Hf O O O Hf Hf O O O O Hf O O O Hf O Hf O O O Hf Hf Hf O Hf O Hf O Hf Hf Hf Hf O O Hf O La O O O O O O O La O La La Pr O Pr O Pr O Pr", "tags": "10000011001001100010110110111100101010111001000100110000111000100000101021221112222212211222121221111221111112211112122111212222222222111122111111111111111111111111", "positions_angstrom": [[8.552, 9.612, 9.494], [5.124, 1.172, 6.038], [5.323, 3.706, 8.376], [8.865, 1.651, 5.741], [7.66, 2.62, 6.26], [10.136, 1.412, 6.711], [10.237, 10.107, 11.682], [4.233, 0.264, 10.039], [8.237, 4.099, 6.007], [4.528, 6.225, 8.382], [8.32, 4.716, 15.81], [8.641, 9.618, 7.868], [7.549, 8.554, 5.016], [5.913, 0.854, 13.909], [5.197, 0.947, 12.456], [0.167, 6.698, 8.402], [8.772, 8.165, 7.166], [3.753, 8.69, 8.843], [3.033, 10.063, 9.239], [9.89, 0.076, 7.589], [9.048, 4.03, 9.595], [7.023, 1.953, 14.253], [0.75, 8.021, 7.606], [9.559, 6.448, 11.244], [6.083, 8.398, 14.79], [2.434, 0.303, 7.902], [9.0, 0.147, 10.709], [8.021, 5.931, 11.257], [2.441, 3.522, 10.792], [3.248, 4.503, 9.756], [5.025, 7.752, 8.426], [9.002, 6.321, 5.197], [6.051, 2.019, 10.148], [10.246, 2.674, 7.74], [1.363, 9.968, 11.835], [6.013, 2.256, 8.573], [9.604, 7.439, 12.488], [3.163, 4.462, 6.978], [10.091, 2.858, 9.388], [2.106, 4.077, 12.304], [7.957, 0.531, 11.839], [3.552, 1.296, 5.658], [1.809, 5.321, 6.676], [6.438, 9.828, 14.102], [9.44, 5.14, 6.226], [1.423, 5.681, 8.229], [2.34, 0.419, 6.292], [0.582, 4.433, 12.835], [8.935, 7.883, 5.557], [7.305, 10.165, 7.143], [1.835, 9.87, 10.277], [0.518, 5.575, 14.006], [4.047, 4.688, 8.37], [1.264, 8.144, 6.057], [5.156, 1.198, 7.676], [0.493, 4.634, 5.956], [6.326, 7.618, 9.34], [4.779, 1.402, 11.003], [3.599, 2.466, 11.128], [9.471, 5.82, 7.703], [0.996, 1.225, 5.886], [10.416, 8.448, 5.153], [0.053, 5.219, 11.512], [2.024, 6.709, 5.81], [6.22, 2.295, 5.548], [6.49, 9.203, 6.095], [7.465, 2.416, 7.864], [5.609, 8.139, 6.95], [10.036, 7.088, 9.811], [2.268, 9.375, 5.769], [1.114, 3.029, 10.024], [5.518, 10.246, 5.36], [4.263, 4.988, 23.512], [0.306, 1.403, 19.86], [6.747, 10.237, 21.745], [8.222, 3.237, 23.132], [9.376, 6.567, 19.413], [5.396, 8.594, 19.931], [4.96, 6.898, 17.767], [1.497, 3.234, 21.746], [4.265, 8.486, 23.509], [6.744, 3.238, 21.749], [9.47, 3.246, 21.544], [4.265, 1.487, 23.509], [5.019, 5.3, 15.571], [5.632, 4.988, 22.039], [4.222, 10.239, 21.552], [2.997, 4.717, 19.328], [9.343, 7.326, 15.197], [1.497, 6.734, 21.748], [1.823, 1.482, 23.559], [9.517, 1.489, 23.498], [0.073, 9.583, 14.854], [0.384, 4.984, 22.031], [1.972, 7.706, 15.368], [7.077, 8.488, 23.56], [1.822, 4.982, 23.561], [0.332, 3.035, 17.72], [2.82, 8.453, 19.819], [5.467, 5.002, 19.854], [0.477, 7.727, 13.999], [0.387, 8.483, 22.029], [4.219, 6.739, 21.554], [6.446, 7.212, 13.811], [7.538, 6.975, 18.87], [2.446, 6.824, 17.875], [4.344, 3.253, 19.41], [5.34, 1.428, 19.94], [9.182, 9.044, 16.334], [0.387, 1.483, 22.028], [7.078, 1.486, 23.559], [8.379, 1.706, 18.972], [10.213, 7.307, 17.706], [1.437, 8.458, 18.387], [9.365, -0.027, 19.454], [1.823, 8.485, 23.56], [4.525, 8.328, 15.265], [6.746, 6.737, 21.75], [1.5, 10.234, 21.743], [1.458, 1.322, 17.774], [10.169, 3.22, 13.321], [2.408, 4.922, 15.906], [9.516, 4.989, 23.505], [9.725, 3.258, 19.363], [9.517, 8.486, 23.5], [8.223, 6.735, 23.133], [4.217, 3.242, 21.554], [9.47, 6.738, 21.544], [7.075, 4.987, 23.562], [2.968, 3.233, 23.138], [8.224, 10.235, 23.13], [5.634, 1.486, 22.038], [9.473, 10.238, 21.544], [2.97, 10.233, 23.135], [-0.05, 8.518, 19.91], [6.34, 8.417, 18.182], [8.045, 9.577, 18.242], [3.821, 6.494, 19.479], [2.969, 6.733, 23.138], [5.635, 8.487, 22.037], [4.041, 10.309, 19.385], [0.168, 5.043, 19.964], [2.597, 9.987, 17.761], [3.543, 6.61, 16.119], [0.059, 10.15, 17.769], [0.076, 5.14, 16.433], [1.721, 8.602, 12.652], [1.912, 0.62, 12.806], [2.988, 1.695, 19.0], [8.508, 0.329, 15.861], [2.121, 1.64, 15.985], [4.71, 1.042, 15.004], [9.58, 1.453, 9.963], [2.715, 10.105, 14.807], [8.706, 4.738, 18.524], [6.832, 1.246, 17.122], [3.858, 3.312, 15.378], [9.244, 1.087, 13.686], [7.038, 8.344, 16.168], [7.337, 5.538, 9.21], [5.304, 10.155, 17.83], [6.647, 5.132, 17.388], [5.273, 3.163, 17.543], [8.076, 5.781, 13.82]]}, "notes_on_the_results": {"known_limit": "Where our DFT code holds a lanthanide's 4f shell in the core, it uses pslibrary's PAW files with an added f projector. That projector was set by agreement with VASP, so a repeat in VASP isn't wholly independent. "}, "run_times": ["melt and quench of 2 cells with the learned potential PET-MAD, 64 runs (164 atoms): 2,612 to 6,873 s each on 4 vCPUs (AMD EPYC, Intel Xeon).", "r²SCAN relaxation in our DFT code, 126 runs (164 atoms): 172 to 1,145 s each on 16 vCPUs (AMD EPYC, Intel Xeon).", "HSE06 single point in our DFT code, 4 runs (164 atoms): 485 to 807 s each on 16 vCPUs (AMD EPYC, Intel Xeon)."]}